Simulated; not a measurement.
{"material": "amorphous Y₆₂Sc₃₈ oxide", "family": "amorphous high-κ oxides", "design": {"base": "Y", "second": "Sc", "second_percent": 38, "third": null, "third_percent": 0, "fourth": null, "fourth_percent": 0, "nitrogen": 0}, "nominal_atomic_percent": {"O": 60.0, "Sc": 15.2, "Y": 24.8}, "method": "The learned potential PET-MAD-S 1.6 cooled 6 melts of about 100 atoms (starting temperature 3700 to 4200 K) at 92 to 820 K/ps, with its pressure corrected to DFT's, to 45% of their starting temperature, and then to 300 K in a few ps. r²SCAN+rVV10 then relaxed each glass's atoms and volume at 0 K. Springs kept the hot anions from pairing. So fast a quench leaves more disorder than a real glass has, and the composition may really crystallise or unmix. VASP then calculated the cells in r²SCAN+rVV10 at one k-point, without spin. A cell counts as relaxed if no force is over 0.15 eV/Å. A learned potential proposes how the ions follow a strain or a field, and directions in which it slides are pinned. That can leave one cell's modulus a fifth too high. The moduli are Voigt's averages, an upper bound. Neighbours are counted within 1.32 times the cation's usual distance to its three nearest anions, and their means are over the cations. The mean bond length averages each kind of bond's median. The formation energy is from the elements' crystals and molecules, whose runs had their own cutoff and k-meshes, with no correction. The electrons' responses are plain r²SCAN's. The spectrum is of independent electrons on a finer mesh, with the empty bands raised by HSE06's shift. Tauc's line is fitted where α is 30,000 to 200,000 per cm, and no gap is given where it ends well below the cells' lowest transitions. The index is at 633 nm, from ε∞ in a finite field, with that spectrum's dispersion.", "check_against_measurements": {"summary": "Against measurements on dense films and bulk glasses of oxides and oxynitrides, this method's mean error, and its root-mean-square error in a change, were: density 1% low and 5% (45 cases); Young's modulus 18% low and 21% (29 cases); index 1% high and 3% (34 cases); dielectric constant κ 3% low and 37% (76 cases); Tauc gap 13% low and 23% (31 cases, and 1 with no value). Over amorphous materials of all sorts, they were 1% high and 2% for 50 bond lengths, and 1% high and 13% for 53 coordination numbers. No formation energy or thermal conductivity was compared.", "properties": {"density": {"bar": "met", "least_change_taken_as_resolved": "12%"}, "Young's modulus": {"bar": "missed, with an error in a change of 21% (23% among films), against a bar of 11% and 64% for predicting no change", "least_change_taken_as_resolved": "26%"}, "refractive index": {"bar": "missed, with an error in a change of 4.1% among films, against a bar of 3.5% and 19% for predicting no change", "least_change_taken_as_resolved": "7%"}, "dielectric constant κ": {"bar": "missed, with an error in a change of 37% (45% among films), against a bar of 15% and 90% for predicting no change", "least_change_taken_as_resolved": "57%"}, "Tauc gap": {"bar": "missed, with an error in a change of 23%, against a bar of 9% and 39% for predicting no change", "least_change_taken_as_resolved": "26%"}, "mean bond length": {"bar": "missed, with an error in a change of 2.7% among films, against a bar of 2% and 22% for predicting no change", "least_change_taken_as_resolved": "4%"}, "mean coordination number": {"bar": "missed, with an error in a change of 13% (15% among films), against a bar of 10% and 69% for predicting no change", "least_change_taken_as_resolved": "17%"}}}, "density_g_per_cm3": {"mean": 4.679, "standard_error": 0.014, "cells": 6}, "youngs_modulus_gpa": {"mean": 126.604, "standard_error": 2.683, "cells": 6}, "refractive_index": {"mean": 2.024, "standard_error": 0.003, "cells": 4}, "static_dielectric_constant": {"mean": 18.528, "standard_error": 0.639, "cells": 4}, "tauc_gap_ev": {"mean": 5.393, "standard_error": 0.069, "cells": 4}, "mean_coordination": {"mean": 6.008, "standard_error": 0.031, "cells": 6}, "mean_bond_length_angstrom": {"mean": 2.223, "standard_error": 0.003, "cells": 6}, "formation_energy_ev_per_atom": {"mean": -3.804, "standard_error": 0.006, "cells": 6}, "reuss_lower_bound_on_youngs_modulus_gpa": 116.661, "neighbours": {"O": {"Sc": {"number": 1.428, "median_distance_angstrom": 2.097}, "Y": {"number": 2.578, "median_distance_angstrom": 2.293}}, "Sc": {"O": {"number": 5.648, "median_distance_angstrom": 2.097}}, "Y": {"O": {"number": 6.228, "median_distance_angstrom": 2.293}}}, "spectrum": {"note": "Near and below the gap it includes the defect states that so fast a quench leaves.", "photon_energy_ev": [4.4, 4.9, 5.4, 5.9, 6.4, 6.9, 7.4, 7.9, 8.4], "epsilon_2": [0.0, 0.002, 0.045, 0.406, 1.502, 2.88, 4.058, 4.672, 5.031]}, "notes_on_the_results": {"remarks": ["4 of the 6 melts showed Bragg peaks at first, and ended amorphous only when cooled again, faster.", "HSE06's highest filled and lowest empty levels at Γ, which may be a defect's, lie 5.31, 4.89, 5.17, 5.48 eV apart in the cells. It puts the six levels on each side of the gap 1.16 eV further apart, on average, than r²SCAN does.", "Tauc's line is fitted to the cells' mean r²SCAN spectrum of independent electrons, raised by that much, where α is 30,000 to 200,000 cm⁻¹. α first reaches 10,000 cm⁻¹ at 5.55 eV and 100,000 cm⁻¹ at 6.15 eV.", "The cells' own indices are 2.024, 2.032, 2.021, 2.019, and those cells' mean density is 4.681 g/cm³."]}, "run_times": ["melt and quench on the learned potential PET-MAD-S 1.6 (with VASP's single points, to correct its pressure), 6 runs (100 atoms): 7,467 to 12,871 s each on 4 vCPUs (AMD EPYC, Intel Xeon).", "r²SCAN+rVV10 relaxation in VASP, 6 runs (100 atoms): 465 to 2,343 s each on 16 vCPUs (AMD EPYC, Intel Xeon).", "r²SCAN response to a field in VASP, 4 runs (100 atoms): 1,299 to 4,365 s each on 16 vCPUs (AMD EPYC, Intel Xeon).", "r²SCAN+rVV10 force constants in VASP, 4 runs (100 atoms): 699 to 1,266 s each on 16 vCPUs (AMD EPYC).", "r²SCAN+rVV10 elastic constants in VASP, 6 runs (100 atoms): 940 to 3,352 s each on 16 vCPUs (AMD EPYC).", "HSE06 levels in VASP, 4 runs (100 atoms): 305 to 575 s each on 16 vCPUs (Intel Xeon).", "r²SCAN optical spectrum in VASP, 4 runs (100 atoms): 735 to 1,351 s each on 16 vCPUs (AMD EPYC, Intel Xeon)."]}